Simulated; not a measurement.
{"formula": "Sr3MgPdO6", "space_group": "R-3c", "property": "Seebeck coefficient against doping and temperature", "of": {"carriers": "holes"}, "method": {"name": "Boltzmann equation at a constant relaxation time, on HSE06's bands with spin–orbit coupling", "program": "The DFT code and BoltzTraP2 26.3.1", "known_error": "In our only tests with gaps over 1 eV in r²SCAN, on three oxides and TiCoSb, whose gaps reach 2.2 eV, it fell short of all 14 measured coefficients, typically by a third. Our tests had bands that were fitted to HSE06's levels at fewer k-points."}, "notes": ["Each mass is that of one parabolic band with as many holes and the same conductivity or Seebeck coefficient.", "The values without an axis are for grains of all orientations side by side.", "While one sign of carrier conducts, the coefficient depends on how the relaxation time changes with energy, and not on its length. The second set of values has scattering in proportion to the density of states, which in doped crystals missed measurements by more, nearly always falling short, and sometimes had the wrong sign.", "Doping only moves the Fermi level in the static crystal's bands, which is crude at 10²¹ per cm³. Phonon drag and polarons are left out, and whether the crystal can be so doped or so heated isn't calculated.", "The remaining notes are on the crystal's structure and ground state.", "In our tests on compounds of Rh, Ir, Pd, Pt or Au with oxygen or a halogen, the gap in r²SCAN was typically 30 to 50% narrower than HSE06's, which may itself be too wide."], "caution": "Some of these results are doubtful; see the notes after them.", "values": {"net_doping_per_cm3": [1e+18, 1e+19, 1e+20, 1e+21], "seebeck_coefficient_microvolt_per_K": {"300 K": [712, 514, 316, 123], "600 K": [774, 576, 377, 180], "900 K": [823, 624, 426, 230]}, "seebeck_coefficient_with_scattering_by_density_of_states_microvolt_per_K": {"300 K": [660, 462, 265, 78], "600 K": [736, 538, 339, 142], "900 K": [784, 586, 387, 190]}, "seebeck_coefficient_by_axis_microvolt_per_K": {"a": {"300 K": [704, 505, 308, 113], "600 K": [768, 570, 372, 174], "900 K": [820, 622, 424, 228]}, "c": {"300 K": [727, 529, 332, 139], "600 K": [783, 585, 386, 187], "900 K": [826, 628, 430, 232]}}, "conductivity_over_relaxation_time_1e18_per_ohm_m_s": {"300 K": [0.008, 0.08, 0.79, 6.5], "600 K": [0.0043, 0.043, 0.42, 3.6], "900 K": [0.0026, 0.026, 0.26, 2.4]}, "conductivity_over_relaxation_time_by_axis_1e18_per_ohm_m_s": {"a": {"300 K": [0.0078, 0.077, 0.76, 6.0], "600 K": [0.0039, 0.039, 0.38, 3.2], "900 K": [0.0024, 0.023, 0.23, 2.1]}, "c": {"300 K": [0.0086, 0.086, 0.85, 7.5], "600 K": [0.0051, 0.051, 0.5, 4.5], "900 K": [0.0032, 0.032, 0.32, 2.9]}}, "fermi_level_below_the_valence_band_top_eV": {"300 K": [-0.16, -0.1, -0.04, 0.04], "600 K": [-0.38, -0.26, -0.14, -0.01], "900 K": [-0.62, -0.44, -0.27, -0.08]}, "conductivity_mass_in_electron_masses": {"300 K": [3.5, 3.5, 3.6, 4.3], "600 K": [6.6, 6.6, 6.7, 7.7], "900 K": [11, 11, 11, 12]}, "seebeck_mass_in_electron_masses": {"300 K": [5.4, 5.4, 5.4, 4.7], "600 K": [4.4, 4.4, 4.4, 4.0], "900 K": [4.3, 4.3, 4.3, 4.1]}, "highest_power_factor_over_relaxation_time_1e10_W_per_m_K2_s": {"300 K": 12, "600 K": 12, "900 K": 12}, "doping_at_that_power_factor_per_cm3": {"300 K": 5e+20, "600 K": 8e+20, "900 K": 1e+21}, "seebeck_coefficient_at_that_power_factor_microvolt_per_K": {"300 K": 187, "600 K": 196, "900 K": 230}, "gap_of_these_bands_eV": 3.99}, "structure": {"cell": {"a": 9.635, "c": 11.014}, "sites": [["Sr", "18e", 0.3667, 0, 0.25], ["Mg", "6a", 0, 0, 0.25], ["Pd", "6b", 0, 0, 0], ["O", "36f", 0.0218, 0.1726, 0.3851]], "relaxed_in": "r²SCAN", "starting_structure": "a guess, made by putting other elements into another crystal's structure, and relaxing or resizing it with learned potentials"}, "ground_state": {"method": "r²SCAN", "program": "dft", "energy_above_hull_meV_per_atom": 0, "magnetic_order": "none"}, "notes_on_the_results": {"notes": ["HSE06's levels were calculated at every k-point. A rough fit to them, from r²SCAN's bands, served only to choose the first of those k-points.", "The bands have a gap of 3.99 eV, against a gap of 2.62 eV in r²SCAN with spin–orbit coupling.", "Within 0.3 eV of their top, the valence bands have maxima at the zone-boundary point k = (0.5, 0.5, 0) (3 valleys), at Γ (one valley, 0.02 eV lower), at the zone-boundary point k = (0, 1, 0.5) (one valley, 0.14 eV lower), at a point near k = (0.02, 0.25, 0.52) (6 valleys, 0.25 eV lower) and further off at other points. Here k is in the reciprocal axes of the conventional cell. Valleys with a barrier of under 15 meV between them count as one. Where two bands cross, the interpolation can make the crossing look like a valley.", "The sums count the calculated bands' states within 1.2 eV of the band edges, with BoltzTraP2's limit on the Fermi function's argument (fd._FD_XMAX) set to 60. For the second set, our script finds the mean squared velocity at each energy in bins of 0.005 meV, on up to eight randomly shifted k-meshes.", "BoltzTraP2 interpolated the bands from 62 k-points that symmetry leaves distinct, and misses further points near the edges by about 2 meV. As a check, the sums were repeated with those further points in the interpolation, with other random shifts. That changes the given tables of Seebeck coefficients and conductivities by 4% or less, with a coefficient's size taken as at least 86 μV/K and at most 500.", "The highest power factor is sought among the dopings of 10¹⁷ to 10²¹ per cm³ that give the coefficient the carriers' own sign, and leave the Fermi level within 0.5 eV of the gap. At 900 K it is still rising at one of those limits."]}, "run_times": {"this_property": ["r²SCAN+SOC single point with band energies, 4 runs (22 atoms, 32 k-points): from 15 s (bands at 11 k-points) to 50 s (bands at 75 k-points) on 16 vCPUs, summing to 1.8 min.", "Gaussian-process model of a hybrid's correction to the bands, 4 runs: 1 to 2 s each on 4 vCPUs (Intel Xeon), summing to 6 s.", "HSE06+SOC single point with band energies, 7 runs (22 atoms, 3×3×3 k-mesh, bands at 6 k-points, light settings): 1.7 to 2.5 min each on 32 vCPUs (AMD EPYC), summing to 14 min.", "HSE06+SOC single point with band energies, 4 runs (22 atoms, 3×3×3 k-mesh, light settings): from 3.4 min (bands at 25 k-points) to 7.8 min (bands at 26 k-points) on 32 vCPUs (Intel Xeon), summing to 21 min.", "BoltzTraP2, band interpolation and Boltzmann transport, 2 runs (22 atoms, 22 bands): 14 s (98 irreducible k-points) and 18 s (62 irreducible k-points) on 4 vCPUs (Intel Xeon).", "BoltzTraP2, band interpolation and search for valleys (22 atoms, 22 bands, 62 irreducible k-points): 1 s on 4 vCPUs (Intel Xeon).", "Together these used 19 vCPU-hours."]}}